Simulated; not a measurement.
{"series": "Cu(P(CH3)3)(acac)* → Cu(P(CH3)3)* + acac* (acac is acetylacetonate, C5H7O2), on the clean faces of conductors", "what_changes": "the face", "about": "These values are gathered from the members' own records, and the series may have further members that aren't given here. A pair of members is compared in the methods that have both. The methods disagree on it if two put it in opposite orders, each by more than any stated margin, and it's otherwise too close to tell if one is within that margin. Signs are counted likewise. A percentage is null where the mean size is within the margin. Agreement between methods doesn't show that they're right.", "quantities": [{"quantity": "the reaction's energy, in eV", "methods_and_checks": ["Plane-wave PAW DFT. rev-vdW-DF2 made the structures and vibrations, from starts that learned potentials proposed, and r²SCAN+rVV10, optB88-vdW and RPBE are single points on those structures. optB88-vdW is close kin to rev-vdW-DF2, so their agreement shows little, and RPBE has no dispersion, so it binds large fragments too weakly. A star marks what is adsorbed. Each fragment is alone in its cell on a clean face, where a film that grows is crowded and rough. Energies are electronic, with no zero-point energy unless they say so. Against 9 binding energies of H, O and small molecules on Ru, Rh and Ir, derived from measurements, the mean absolute error was 0.33 eV (29% of the mean size) in rev-vdW-DF2, 0.49 (43%) in r²SCAN+rVV10, 0.33 (29%) in optB88-vdW and 0.29 (25%) in RPBE. In rev-vdW-DF2, all of them were too strong. RPBE's error is mostly that of NH₃ and two alkanes, which it binds too weakly or not at all. In rev-vdW-DF2, 7 differences between them of over 0.2 eV (0.61 on average) were 25% off, and 100% had the right sign. So rev-vdW-DF2 missed our pass mark (0.2 eV and 25%, with differences under 50% off and 85% right in sign). Trends between faces are barely tested. No measured case had a halogen, a precursor or a large ligand, or was on Mo or a compound. In all 26 whole reactions that were checked against tabulated enthalpies (of metal halides, carbonyls and RuO₄), all four methods put the way from the gaseous precursor to the film too far uphill, by a mean 1.6 to 1.9 eV a molecule (47% to 57% of the mean size). Their spread doesn't show this error, and how it's shared among the steps is unknown."], "members": [{"member": "Cu(111)", "rev-vdW-DF2": 0.33, "r²SCAN+rVV10": 0.28, "optB88-vdW": 0.36, "RPBE": 0.06}, {"member": "η₂-CuAl(001)", "rev-vdW-DF2": -0.61, "r²SCAN+rVV10": -0.53, "optB88-vdW": -0.61, "RPBE": -0.96}, {"member": "θ-CuAl₂(001)", "note": "acac* moves an atom of the slab by 0.8 Å, so it doesn't simply lie on the face as that was cut.", "rev-vdW-DF2": -0.69, "r²SCAN+rVV10": -0.76, "optB88-vdW": -0.63, "RPBE": -0.83}, {"member": "θ-CuAl₂(101)", "rev-vdW-DF2": -1.12, "r²SCAN+rVV10": -1.24, "optB88-vdW": -1.04, "RPBE": -1.22}]}, {"quantity": "the barrier, as the rise from the reactants to the highest of them, the top and the products, in eV"}]}